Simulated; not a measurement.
{"formula": "C24H20BCs", "space_group": "I-42m", "property": "second-order optical susceptibility", "method": {"name": "r²SCAN perturbation theory to third order, for the electrons at low frequency with the ions held, on the structure from r²SCAN+rVV10", "program": "The DFT code, with our own scripts for the figures over directions", "known_error": "In our tests on 17 crystals with gaps over 1.5 eV in r²SCAN, a main entry was typically 15% from the one measured with infrared light and at worst 3 times it, in NaNO₂, and small entries were far rougher."}, "notes": ["The response has local fields but no excitons, and keeps r²SCAN's own gap, which is about 4.1 eV on its k-mesh, though a mesh can miss the band edges.", "d is half of χ⁽²⁾, in Voigt's notation with x, y and z along a, b and c. Symmetry, and Kleinman's at low frequency, gives the entries that aren't listed, and all change sign in the inverted crystal.", "A powder's d is Kurtz and Perry's root mean square over orientations, which ignores phase matching. The largest d is a size, without its sign.", "Miller's ratio is the powder's d over the cube of the mean linear susceptibility.", "The groups that contain hydrogen are held in one orientation here. In a real crystal such groups often turn or are disordered, which can average their share of the effect away.", "The remaining notes are on the crystal's structure and ground state.", "The gap in r²SCAN+rVV10 is typically 20 to 30% too narrow, by our tests."], "structure": {"cell": {"a": 11.036, "c": 8.295}, "sites": [["Cs", "2a", 0, 0, 0], ["B", "2b", 0, 0, 0.5], ["C", "8i", 0.0829, 0.0829, 0.3785], ["C", "8i", 0.2116, 0.2116, 0.1347], ["C", "16j", 0.0408, 0.1933, 0.3154], ["C", "16j", 0.1032, 0.2568, 0.1963], ["H", "8i", 0.2408, 0.2408, 0.5393], ["H", "16j", 0.0447, 0.2295, 0.6418], ["H", "16j", 0.0662, 0.341, 0.1496]], "relaxed_in": "r²SCAN+rVV10", "starting_structure": "a measured one from the Crystallography Open Database"}, "values": {"powder_d_pm_per_V": 0.53, "largest_d_with_pump_and_harmonic_polarised_alike_pm_per_V": 0.73, "light_polarised_for_that_d": "at θ = 55° from z and φ = 45° from x", "d_pm_per_V": {"d14": 0.63}, "refractive_indices_for_light_polarised": {"across c": 1.645, "along c": 1.628}, "miller_ratio_pm_per_V": 0.111}, "ground_state": {"method": "r²SCAN+rVV10", "program": "dft", "energy_above_hull_meV_per_atom": 133, "magnetic_order": "none"}, "notes_on_the_results": {"notes": ["The remaining notes are on the crystal's structure and ground state.", "Its volume ends 6% smaller than in the measured structure from which it began. The calculation leaves out thermal and zero-point expansion."]}, "run_times": {"this_property": ["r²SCAN DFPT Raman tensors and χ⁽²⁾ with their ground state (46 atoms, 2×2×2 k-mesh, 3×3×3 k-mesh for the density and further k-points of its own for the field's response): 31 s on 16 vCPUs (AMD EPYC)."]}}